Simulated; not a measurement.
{"step": "Ti(CH3C(CH3)O)* → Ti* + CH3C(CH3)O*", "face": "Al₃Ti(110)", "about": "Part of a network of reactions for the thermal atomic layer deposition of Al3Ti on itself. The slab was cut from the crystal at rev-vdW-DF2's lattice (a = 3.833, c = 8.610 Å), and is 8.1 Å thick, with its lowest 57% of atoms held and Al outermost. In rev-vdW-DF2 it had the lowest surface energy of 23 endings of 9 low-index faces that aren't polar, each in its smallest cell, at chemical potentials midway between those of the film's equilibria with its two neighbouring solids. In rev-vdW-DF2's tests of this slab with Cl, CO and an adatom, a finer k-mesh than the energies' moved an energy of adsorption by up to 0.03 eV (1.9%), a wider cell (where the site was the same) by 0.007 eV (0.5%), and more held layers by 0.07 eV (4.5%), where the percentages are of those energies' mean size.", "method": "Plane-wave PAW DFT in our DFT code. rev-vdW-DF2 made the structures and vibrations, from starts that learned potentials proposed, and r²SCAN+rVV10, optB88-vdW and RPBE are single points on those structures. optB88-vdW is close kin to rev-vdW-DF2, so their agreement shows little, and RPBE has no dispersion, so it binds large fragments too weakly. A star marks what is adsorbed. Each fragment is alone in its cell on a clean face, where a film that grows is crowded and rough. Energies are electronic, with no zero-point energy unless they say so. The slab is Al66Ti18, with its lowest 48 atoms held, in a cell of 1.40 nm² by 27.5 Å, with a dipole correction. Its k-mesh is 2×2 shifted for structures and 3×3 shifted for energies, which are extrapolated from a Gaussian smearing of 0.2 eV. Each energy had a search for lower electronic states. rev-vdW-DF2's also tested for a magnet, and the other methods have spin only where it found one. Wavenumbers are with the slab held still, so by the reduced mass the stretch of a bond to one of its atoms is too low, by up to about half where that atom is much the lighter. Reactants and products are each at their lowest found, and apart, from runs that aren't among those timed here. Atoms count as bonded within 1.22 times the sum of their covalent radii plus 0.1 Å, and hollows of different stacking aren't told apart.", "search": "The learned potential PET-MAD began 18 scans and 40 guesses with the bonds half made, and refined the lowest, which it also tried at 24 other places. Another learned potential climbed from 32 copies of the lowest tops. DFT tried 3 of the lowest paths, and a lower one may exist. Moves between sites and conformers are taken to be faster than the step. One calculator jumped between all these structures, which is the likely cause of any warning on its trajectory's energy.", "known_errors": ["Against 15 barriers of small molecules on Ru, Rh, Ir and NiAl, derived from measurements (three are those of functionals that match molecular beams, one of them RPBE), the mean absolute error was 0.41 eV (46% of the mean size) in rev-vdW-DF2, 0.50 (55%) in r²SCAN+rVV10, 0.35 (39%) in optB88-vdW and 0.16 (18%) in RPBE. On average rev-vdW-DF2 put the 7 from the gas 0.56 eV (77%) too low, the 5 splittings on the surface 0.29 eV (31%) too low and the 3 recombinations 0.28 eV (22%) too high. In rev-vdW-DF2, 29 differences between them of over 0.2 eV (0.87 on average) were 58% off, and 86% had the right sign. So rev-vdW-DF2 missed our pass mark (0.2 eV and 25%, with differences under 50% off and 85% right in sign). RPBE met it. Trends between faces are barely tested. No measured case had a halogen, a precursor or a large ligand, or was on Mo or a silicide.", "In all 26 whole reactions that were checked against tabulated enthalpies (of metal halides, carbonyls and RuO₄), all four methods put the way from the gaseous precursor to the film too far uphill, by a mean 1.6 to 1.9 eV a molecule (47% to 57% of the mean size). Their spread doesn't show this error, and how it's shared among the steps is unknown.", "A random 162 steps were searched again on PET-MAD alone, about three times as hard and from another seed. In rev-vdW-DF2 its top was over 0.1 eV lower (about 14% of a typical barrier) in 24, and that much higher in 11. Only 10 of the lower ones were converged saddles that lead to the products, and those were at most 0.5 eV lower.", "As a test of the program alone, VASP made r²SCAN+rVV10 single points on the same structures for 1099 steps of smaller fragments without spin. Its barriers differed from our DFT code's by a mean 0.004 eV (0.6% of their mean size), and by at most 0.03."], "outcome": "The top is a saddle that was converged on DFT's forces, with a negative curvature along its mode. DFT relaxations from its two sides gave the structures before and after it. Those could stop at 0.05 eV/Å, so either may be a shelf and no true minimum.", "top_above_the_reactants_eV": {"rev-vdW-DF2": 1.48, "r²SCAN+rVV10": 1.54, "optB88-vdW": 1.39, "RPBE": 1.55, "range": "0.16 eV, 11% of their mean size (0.15 eV without RPBE)"}, "reaction_energy_eV": {"rev-vdW-DF2": 1.09, "r²SCAN+rVV10": 1.16, "optB88-vdW": 0.99, "RPBE": 1.17, "range": "0.18 eV, 16% of their mean size (0.17 eV without RPBE)", "signs": "agree"}, "rates": {"about": "By transition-state theory, at kT/h over the highest in free energy of the top and the two sides, with no tunnelling, diffusion or count of equivalent paths. Where two fragments meet, a constant is per site, and is to be multiplied by both coverages. The adsorbate's atoms vibrate harmonically on a rigid slab, with imaginary modes and those under 50 cm⁻¹ raised to that, which understates the entropy of what is loosely bound.", "°C": [200, 300, 400], "forward": {"rev-vdW-DF2_zero_point_change_to_the_top_eV": -0.01, "rev-vdW-DF2_prefactor_over_the_top_at_300_°C_per_s": "4.1e+12", "log10_rate_constant_per_s": {"rev-vdW-DF2": [-3.0, -0.3, 1.7], "r²SCAN+rVV10": [-3.6, -0.8, 1.2], "optB88-vdW": [-2.1, 0.5, 2.3], "RPBE": [-3.8, -0.9, 1.1], "range": [1.7, 1.4, 1.2], "range_without_RPBE": [1.5, 1.3, 1.1]}}, "backward": {"rev-vdW-DF2_zero_point_change_to_the_top_eV": 0.0, "rev-vdW-DF2_prefactor_over_the_top_at_300_°C_per_s": "2.1e+12", "log10_rate_constant_per_s": {"rev-vdW-DF2": [8.2, 8.9, 9.4], "r²SCAN+rVV10": [8.4, 9.1, 9.6], "optB88-vdW": [8.1, 8.8, 9.3], "RPBE": [8.4, 9.1, 9.6], "range": [0.3, 0.3, 0.3], "range_without_RPBE": [0.3, 0.3, 0.3]}}}, "in_rev-vdW-DF2": {"apart": {"Ti(CH3C(CH3)O)*": "Ti to 4 Al and 1 Ti; C to 1 Al; O to 1 Al", "Ti*": "Ti to 4 Al and 1 Ti", "CH3C(CH3)O*": "C to 1 Al; O to 1 Al and 1 Ti"}, "along_the_path": {"before": {"eV_against_the_top_on_the_structures_mesh": -1.11, "parting_Ti1–O11_Å": 1.9, "bonded": "Ti to 5 Al; C to 1 Al; O to 1 Al"}, "top": {"eV_against_the_top_on_the_structures_mesh": 0.0, "parting_Ti1–O11_Å": 3.4, "bonded": "Ti to 5 Al and 1 Ti; C to 1 Al; O to 1 Al and 1 Ti"}, "after": {"eV_against_the_top_on_the_structures_mesh": -0.42, "parting_Ti1–O11_Å": 5.15, "bonded": "Ti to 4 Al and 1 Ti; C to 1 Al; O to 1 Al and 1 Ti"}}, "at_the_top": {"bonds_to_the_slab_Å": {"Ti1–Al(s)": [2.59, 2.6, 2.62, 3.21, 3.27], "Ti1–Ti(s)": [2.82], "C6–Al(s)": [2.02], "O11–Al(s)": [1.81], "O11–Ti(s)": [2.27]}, "own_bonds_Å": {"C2–C6": 1.52, "C6–C7": 1.51, "C6–O11": 1.5}, "bader_charge_e": "not given, as its basins were doubtful", "work_function_eV": {"clean": 4.3, "with_it": 3.84}, "d_band_centre_of_the_bonded_atoms_when_clean_eV": 1.23, "moment_of_the_cell_μB": 1.14, "largest_move_of_a_slab_atom_Å": 0.42, "wavenumbers_cm-1": "32i 96 130 162 169 198 213 218 229 276 285 411 504 554 745 893 907 967 1061 1138 1151 1337 1353 1408 1414 1429 1437 2870 2885 2931 2954 2988 2994", "structure_Å": "Ti1 0.00 0.00 1.05; C2 -3.57 -2.71 2.68; H3 -2.80 -2.21 3.30; H4 -4.30 -3.17 3.35; H5 -3.08 -3.53 2.12; C6 -4.25 -1.70 1.77; C7 -4.89 -0.60 2.60; H8 -5.39 0.16 1.97; H9 -5.65 -1.03 3.27; H10 -4.13 -0.09 3.21; O11 -3.22 -1.08 0.88; Ti(s) 1.67 0.00 -1.22; Al(s) -0.98 0.01 -1.36; Al(s) -2.26 2.13 0.05; Al(s) 0.41 -2.38 0.02; Al(s) 0.37 2.34 0.00; Al(s) -2.10 -2.18 -0.02; Al(s) -5.32 -2.41 0.21; Ti(s) -3.66 -0.05 -1.10"}}, "doubts": ["Some of these results are doubtful; see the notes after them."], "notes_on_the_results": {"doubts": ["Ti(CH3C(CH3)O)* has a moment in r²SCAN+rVV10 that differs from rev-vdW-DF2's by over 2 μB, so that energy may include the slab's own magnetism."]}, "run_times": ["a search for a fragment's poses with the learned potential PET-MAD (95 atoms): 706 s on 16 vCPUs (Intel Xeon).", "a search for a step's saddles with the learned potential PET-MAD (95 atoms): 1,053 s on 16 vCPUs (AMD EPYC).", "rev-vdW-DF2 search for a saddle and its ends in our DFT code, with the learned potential PET-MAD choosing the steps, 2 runs (95 atoms): 1,385 to 1,785 s each on 16 vCPUs (Intel Xeon).", "rev-vdW-DF2 relaxation of a slab in our DFT code (84 atoms): 22 s on 16 vCPUs (AMD EPYC).", "rev-vdW-DF2 single point on a slab in our DFT code, with a search for lower electronic states, 3 runs (84 to 95 atoms): 15 to 734 s each on 16 vCPUs (AMD EPYC, Intel Xeon).", "r²SCAN+rVV10 single point on a slab in our DFT code, with a search for lower electronic states, 2 runs (84 to 95 atoms): 85 to 1,335 s each on 16 vCPUs (AMD EPYC, Intel Xeon).", "optB88-vdW single point on a slab in our DFT code, with a search for lower electronic states, 2 runs (84 to 95 atoms): 29 to 166 s each on 16 vCPUs (AMD EPYC).", "RPBE single point on a slab in our DFT code, with a search for lower electronic states, 2 runs (84 to 95 atoms): 21 to 139 s each on 16 vCPUs (AMD EPYC).", "searches for saddles and their ends with a learned potential, and not DFT (95 atoms): 18 s on one shared H100.", "rev-vdW-DF2 force constants of an adsorbate by finite differences in our DFT code, 2 runs (95 atoms): 743 to 1,945 s each on 16 vCPUs (AMD EPYC, Intel Xeon)."]}